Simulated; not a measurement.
{"formula": "RbTiVBr6", "space_group": "C2/c", "property": "refractive index and optical absorption", "method": {"name": "r²SCAN+U+rVV10 by independent particles, moved to HSE06's gap, without excitons, local fields, phonons or spin–orbit coupling", "program": "dft", "known_error": "We have no test on magnets, and in our tests on 54 other crystals with direct gaps over 1.2 eV, it missed the refractive index measured below the gap by 3% on average."}, "notes": ["In a magnet one shift for all transitions is crude, and those within an ion's own shell, which colour many such crystals, are missing.", "HSE06 can hold up moments and open a false gap in a compound that is really a metal, as many with one d electron or a mixed valence are.", "The onsets share the error of HSE06's gap. In our tests on 44 magnetic insulators of 3d metals, HSE06 missed the measured gap, mostly an edge of absorption, by 0.7 eV on average, and was usually too wide.", "Coordinates of k are in the reciprocal axes of the conventional cell.", "The remaining notes are on the crystal's structure and ground state.", "The crystal's structure is within 0.1 Å of space group P-31c.", "In our tests on five chlorides and bromides, the gap in r²SCAN with a U was up to 1.5 eV too narrow.", "r²SCAN+U+rVV10 can choose the wrong magnetic order, or give one to a crystal that really has none.", "With a U, an order of the d orbitals can distort a crystal far more than it really does."], "caution": "The crystal's structure or ground state is in some doubt; see the notes after the results.", "values": {"refractive_index_at_long_wavelengths": 1.84, "electronic_permittivity": 3.37, "refractive_index_at_589_nm": 1.95, "refractive_index_at_589_nm_by_polarisation": {"at 7° from c": 1.87, "along b": 1.98, "nearly perpendicular to the bc plane": 2.0}, "birefringence_at_long_wavelengths": 0.05, "birefringence_at_589_nm": 0.139, "abbe_number": null, "onset_of_direct_absorption_at_1_per_μm_eV": 2.23, "onset_above_band_gap_eV": 0.01, "onset_of_direct_absorption_at_10_per_μm_eV": 4.09, "direct_absorption_at_589_nm_per_μm": 0, "efficiency_of_an_ideal_solar_cell_0.5_μm_thick_by_direct_absorption_percent": 10.1}, "structure": {"cell": {"a": 6.762, "b": 11.699, "c": 15.13, "beta": 90.14}, "sites": [["Rb", "4a", 0, 0, 0], ["Ti", "4e", 0, 0.3331, 0.25], ["V", "4e", 0, 0.6685, 0.25], ["Br", "8f", 0.1352, 0.4985, 0.3481], ["Br", "8f", 0.1788, 0.1845, 0.3483], ["Br", "8f", 0.1868, 0.1823, 0.85]], "relaxed_in": "r²SCAN+U+rVV10 (U = 1.4 eV on Ti and 1 eV on V)", "starting_structure": "a calculated one from the Alexandria database"}, "ground_state": {"method": "r²SCAN+U+rVV10", "program": "dft", "energy_above_hull_meV_per_atom": 40, "magnetic_order": "ferromagnetic", "kind_of_order_is_decided_in_this_method": false}, "notes_on_the_results": {"notes": ["Every transition is moved up by 0.97 eV, which makes the least direct gap 2.23 eV, as in HSE06. That is also its band gap, to within 0.02 eV.", "The transition across r²SCAN+U+rVV10's least direct gap, at a point near k = (0.5, 0, 0.33), is weak: its Kane energy 2|p|²/m is 0.02 eV, as a mean over polarisations. Several states lie at each end, and the Kane energy is summed over those at one end. No transition at that point up to 3.0 eV higher has a mean Kane energy of 1 eV.", "Some polarisation reaches 1 per μm at 2.23 eV, and at 2.33 eV all of them do, a spread of 0.11 eV. The first polarisation lies along b and the last at 5° from c, 90° apart.", "Up to 9 eV, the mean ε₂, smoothed by 0.1 eV, has 6 peaks, of which the lowest in energy and the most prominent are 0.80 at 2.4 eV, 1.7 at 5.1 eV, 3.0 at 6.3 eV and 3.4 at 7.3 eV.", "The mean index doesn't rise from 656 nm to 486, where it is 1.91 and 1.75, so it has no Abbe number.", "Sunlight (AM1.5G) offers 10.4 mA/cm² above the band gap of 2.22 eV, of which a film 500 nm thick on a mirror, with no reflection at its front, absorbs 5.8. With only the radiative loss of a perfect absorber with that gap, a film's efficiency would be 10.1%.", "The remaining notes are on the crystal's structure and ground state.", "The crystal's relaxation began in space group P-31c with 18 atoms in the primitive cell, and didn't keep that symmetry.", "The magnetic order is undecided, since the lowest states are too close to rank with confidence.", "The gap depends on the order: in r²SCAN+U+rVV10 and on the same k-points, another state, with opposed spins and no net moment, has a gap that is 0.06 eV wider."]}, "run_times": {"this_property": ["HSE06 single point with band energies (18 atoms, 12 k-points, bands at 5 k-points, spin-polarised): 95 s on 16 vCPUs (Intel Xeon).", "r²SCAN+U+rVV10 single point with independent-particle optics (18 atoms, 72 k-points, 203 bands, k·p interpolation between the k-points, spin-polarised): 2.0 min on 16 vCPUs (Intel Xeon).", "r²SCAN+U+rVV10 single point with independent-particle optics (18 atoms, 72 k-points, 1 k-point for the optics, 50 empty bands, spin-polarised): 1.8 min on 16 vCPUs (Intel Xeon).", "Together these used 86 vCPU-minutes."]}}